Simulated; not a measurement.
{"formula": "TmB2C2", "space_group": "P4/mbm", "property": "relaxed structure and formation energy", "method": {"name": "r²SCAN", "program": "our DFT code", "known_error": "On compounds of trivalent lanthanides with 4f in the core in our tests, it missed measured volumes by 1.5% and five formation enthalpies by 0.1 eV per atom on average. Its competing phases and elements may have used one too. Put on one zero, their energies agreed within 0.13 meV per atom in nine of ten, but about one magnetic run in fifty ended in another state."}, "notes": ["A learned potential took the relaxation's first steps, and DFT finished it. No distortion of lower symmetry was looked for, except any that an order of spins or orbitals brings, so the crystal may be unstable against one.", "The hull is built from a list of measured and predicted phases of these elements, in the same method. Most of those were relaxed by a learned potential and then loosely by DFT, which in a few left the potential's cell as it was.", "The states at the Fermi level are averaged over about 0.1 eV.", "Tm is calculated as trivalent, with its 4f electrons held in the core, so their moment and levels are left out. Its PAW file is pslibrary's, regenerated with an added f projector that was set by agreement with VASP."], "structure": {"cell": {"a": 5.309, "c": 3.472}, "sites": [["Tm", "2a", 0, 0, 0], ["B", "4h", 0.1359, 0.6359, 0.5], ["C", "4h", 0.3373, 0.8373, 0.5]], "relaxed_in": "r²SCAN", "before_relaxation": {"source": "a measured one from the Crystallography Open Database", "space_group": "P4/mbm", "cell": {"a": 5.327, "c": 3.474}, "sites": [["Tm", "2a", 0, 0, 0], ["B", "4h", 0.1374, 0.6374, 0.5], ["C", "4h", 0.3389, 0.8389, 0.5]]}}, "values": {"formation_energy_eV_per_atom": -0.541, "energy_above_hull_meV_per_atom": 0, "band_gap_eV": 0.0, "states_at_fermi_level_per_eV_per_atom": 0.16, "unenhanced_sommerfeld_coefficient_mJ_per_K2_per_mol_of_atoms": 0.38, "density_g_per_cm3": 7.28, "volume_Å3_per_atom": 9.79, "magnetic_order_without_4f_moments": "none", "dimensions_of_bonding": 3, "is_polar": false, "nearest_neighbours_Å": {"B–C": 1.51, "Tm–C": 2.64}, "neighbours": {"Tm": "8 C at 2.64 Å and 8 B at 2.70 Å", "B": "3 C (1 at 1.51 and 2 at 1.59 Å), 1 B at 2.04 Å and 4 Tm at 2.70 Å", "C": "3 B (1 at 1.51 and 2 at 1.59 Å) and 4 Tm at 2.64 Å"}, "shortest_distances_of_other_pairs_Å": {"Tm–Tm": 3.47}, "lowest_mixture_of_other_formulas": [{"formula": "TmB2C", "space_group": "P4_2/mbc", "share_of_atoms": 0.8, "formation_energy_eV_per_atom": -0.656, "structure_is_from": "the Materials Project"}, {"formula": "C", "share_of_atoms": 0.2}], "energy_above_that_mixture_meV_per_atom": -15}, "measured": ["Measured at an unlisted temperature: a = 5.327 Å and c = 3.474 Å (Ohoyama et al., Journal of the Physical Society of Japan 70, 3291, 2001; COD 1526170). The relaxed volume is 0.7% smaller. In the measured cell, the relaxed fractional coordinates put every atom within 0.02 Å of its measured place.", "Measured: volume 9.86 Å³/atom (diffraction)."], "notes_on_the_results": {"notes": ["The formation energy is relative to hcp Tm (with weak ferromagnetic 5d moments in r²SCAN; another order or stacking of that metal may lie slightly lower), α-rhombohedral B and graphite.", "Learned potentials relaxed some other structures of this formula and put them higher, and DFT didn't calculate them. The nearest is in space group P4_2/mmc, and is estimated to lie about 160 meV per atom higher.", "The relaxed crystal is itself among the listed phases, one from the Materials Project, and the Materials Project or the COD lists a sample in its space group.", "Formation energies here have false steps from one lanthanide to the next. The energy above the hull mostly cancels these steps. These calculations overstate the lanthanides' contraction. In our r²SCAN tests against measured cells, insulators' volumes were typically 2% too large with Pr or Nd and 1 to 2% too small with Dy to Tm, against 0.5% too large with Y, La or Lu.", "No moments survive from a start with parallel spins."]}, "run_times": {"relaxation_and_ground_state": ["Our DFT code, r²SCAN single point, 4 runs (10 atoms): from 7 s (90 k-points, spin-polarised) to 9 s (882 k-points) on 4 vCPUs (AMD EPYC), summing to 30 s.", "Our DFT code, r²SCAN relaxation (10 atoms, 384 k-points, 6 steps): 13 s on 4 vCPUs (AMD EPYC).", "Our DFT code, r²SCAN relaxation (10 atoms, 882 k-points, 5 steps): 6 s on 16 vCPUs (AMD EPYC).", "Our DFT code, r²SCAN single point with band energies (10 atoms, 432 k-points, bands at 228 k-points): 5 s on 16 vCPUs (AMD EPYC).", "Together these used 5.8 vCPU-minutes."]}}